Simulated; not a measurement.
{"formula": "MgRu2Si2", "space_group": "P4/mbm", "property": "Mössbauer parameters", "of": {"nucleus": "99Ru"}, "method": {"name": "r²SCAN", "program": "dft", "known_error": "In our tests its isomer shifts missed 11 measured ones by 0.06 mm/s on average, of a range of 1.9."}, "notes": ["The parameters are for atoms at rest. Velocities are for the γ ray of 89.4 keV. The coupling is eQVzz, for the excited level's tabulated quadrupole moment Q of +231 mb (Stone, IAEA, INDC(NDS)-0833, 2021).", "The isomer shift is against Ru metal, from the density at the nucleus by a straight line that is fitted to the measured shifts of 11 sites. Four of those are complex ions, which we calculated in salts of our own choice. We haven't compared this nucleus's calculated couplings with measured ones."], "values": {"sites": {"Ru": {"isomer_shift_mm_per_s": -0.41, "quadrupole_coupling_mm_per_s": -0.4, "Vzz_1e21_V_per_m2": -5.2, "asymmetry": 0.52, "Vzz_axis": "along c"}}}, "structure": {"cell": {"a": 6.959, "c": 2.84}, "sites": [["Mg", "2a", 0, 0, 0], ["Ru", "4h", 0.1549, 0.6549, 0.5], ["Si", "4g", 0.3631, 0.8631, 0]], "relaxed_in": "r²SCAN", "starting_structure": "a calculated one from the Open Quantum Materials Database"}, "ground_state": {"method": "r²SCAN", "program": "dft", "energy_above_hull_meV_per_atom": 32, "magnetic_order": "none"}, "notes_on_the_results": {"notes": ["By Löwdin's projections, Ru's d orbitals hold 7.73 electrons, and dxy + dx²−y² − (dxz + dyz)/2 − dz² is +0.24, with z along the axis of Vzz. These counts move charge from anions to cations, so they compare only between sites with like neighbours, and to about 0.03 electron. A positive imbalance makes Vzz more positive, but uneven p orbitals, which aren't counted, often outweigh it."]}, "run_times": {"this_property": ["r²SCAN single point with electric field gradients (10 atoms, 2,916 k-points): 11 s on 16 vCPUs (AMD EPYC).", "r²SCAN single point with electric field gradients (10 atoms, 1,372 k-points): 16 s on 4 vCPUs (AMD EPYC).", "r²SCAN single point (10 atoms, 600 k-points): 18 s on 4 vCPUs (AMD EPYC).", "Together these used 5.2 vCPU-minutes."]}}